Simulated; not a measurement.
{"formula": "Ca2GaAl3", "space_group": "R-3m", "property": "relaxed structure and formation energy", "method": {"name": "r²SCAN", "program": "dft", "known_error": "On alloys and other crystals with few anions or none in our tests, it missed measured formation enthalpies by 0.05 eV per atom and volumes by 1.5% on average. Its competing phases and elements may have used any of our builds. Put on one zero, their energies agreed within 0.13 meV per atom in nine of ten, but about one magnetic run in fifty ended in another state."}, "notes": ["A learned potential took the relaxation's first steps, and DFT finished it. No distortion of lower symmetry was looked for, except any that an order of spins or orbitals brings, so the crystal may be unstable against one.", "The hull is built from a list of measured and predicted phases of these elements, in the same method. Most of those were relaxed by a learned potential and then loosely by DFT, which in a few left the potential's cell as it was.", "The states at the Fermi level are averaged over about 0.1 eV.", "The formation energy is relative to fcc Ca, α-Ga and fcc Al.", "Our list of phases has no other structure of this formula, so none was compared."], "structure": {"cell": {"a": 5.585, "c": 13.894}, "sites": [["Ca", "6c", 0, 0, 0.3748], ["Ga", "3a", 0, 0, 0], ["Al", "9d", 0.5, 0, 0.5]], "relaxed_in": "r²SCAN", "before_relaxation": {"source": "a calculated one from the Alexandria database", "space_group": "R-3m", "cell": {"a": 5.626, "c": 13.938}, "sites": [["Ca", "6c", 0, 0, 0.3752], ["Ga", "3a", 0, 0, 0], ["Al", "9d", 0.5, 0, 0.5]]}}, "values": {"formation_energy_eV_per_atom": -0.4, "energy_above_hull_meV_per_atom": 22, "cohesive_energy_eV_per_atom": 3.36, "band_gap_eV": 0.0, "states_at_fermi_level_per_eV_per_atom": 0.41, "unenhanced_sommerfeld_coefficient_mJ_per_K2_per_mol_of_atoms": 0.96, "density_g_per_cm3": 3.06, "volume_Å3_per_atom": 20.85, "magnetic_order": "none", "dimensions_of_bonding": 3, "is_polar": false, "nearest_neighbours_Å": {"Al–Al": 2.79, "Ga–Al": 2.82, "Ca–Ga": 3.28}, "neighbours": {"Ca": "3 Ga at 3.28 Å, 9 Al (6 at 3.29 and 3 at 3.31 Å) and 4 Ca (3 at 3.42 and 1 at 3.48 Å)", "Ga": "6 Al at 2.82 Å and 6 Ca at 3.28 Å [icosahedron]", "Al": "4 Al at 2.79 Å, 2 Ga at 2.82 Å and 6 Ca (4 at 3.29 and 2 at 3.31 Å) [icosahedron]"}, "lowest_mixture_of_other_formulas": [{"formula": "CaAl2", "space_group": "Fd-3m", "share_of_atoms": 0.75, "formation_energy_eV_per_atom": -0.363, "structure_is_from": "the Materials Project"}, {"formula": "CaGa2", "space_group": "P6_3/mmc", "share_of_atoms": 0.25, "formation_energy_eV_per_atom": -0.601, "structure_is_from": "the Materials Project"}], "energy_above_that_mixture_meV_per_atom": 22}, "notes_on_the_results": {"notes": ["The relaxed crystal is itself among the listed phases, one from Alexandria.", "No moments survive from a start with parallel spins."]}, "run_times": {"relaxation_and_ground_state": ["The learned potential PET-MAD, first guess at the structure, which DFT may not use (6 atoms): 10 s on 4 vCPUs (AMD EPYC).", "r²SCAN single point, 4 runs (6 atoms): from 5 s (320 k-points, spin-polarised, light settings) to 8 s (9×9×9 k-mesh) on 4 vCPUs (AMD EPYC), summing to 26 s.", "r²SCAN relaxation (6 atoms, 7×7×7 k-mesh, 4 steps): 11 s on 4 vCPUs (AMD EPYC).", "r²SCAN relaxation (6 atoms, 9×9×9 k-mesh, 4 steps): 8 s on 16 vCPUs (AMD EPYC).", "r²SCAN single point with band energies (6 atoms, 7×7×7 k-mesh, bands at 189 k-points): 13 s on 4 vCPUs (AMD EPYC).", "Together these used 6.1 vCPU-minutes."]}}